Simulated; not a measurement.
{"formula": "KHgRuCl6", "space_group": "P312", "property": "effective masses", "method": {"name": "r²SCAN+rVV10 without spin–orbit coupling or phonons, as the bare bands' conductivity masses, averaged over each edge's carriers at 300 K", "program": "The DFT code and BoltzTraP2 26.3.1"}, "notes": ["A carrier's mass is the harmonic mean over directions.", "The distance to the next band is the least at one k-point, among the states within 0.1 eV of the edge.", "The masses are averaged over magnetic domains.", "Spin–orbit coupling on its heavy atoms can change the masses markedly.", "The moments are held in their order, which a real crystal may have lost at 300 K. Another order, even of nearly the same energy, can halve or double a heavy mass.", "The remaining notes are on the crystal's structure and ground state.", "Without a U, the gap in r²SCAN+rVV10 of a compound with moments on an open d shell can be several times too narrow.", "The magnetic orders were compared without spin–orbit coupling, which is strong on Ru, and can change which is lowest.", "r²SCAN+rVV10 can choose the wrong magnetic order, or give one to a crystal that really has none."], "caution": "Some of these results are doubtful; see the notes after them.", "values": {"electron_mass_mₑ": 4.2, "electron_masses_by_direction_mₑ": {"in the ab plane": 3.1, "along c": 16}, "electron_density_of_states_mass_mₑ": 4.0, "effective_density_of_conduction_states_at_300_K_per_cm3": 2e+20, "distance_to_the_next_conduction_band_of_its_spin_eV": 1.54, "hole_mass_mₑ": 9.5, "hole_masses_by_direction_mₑ": {"in the ab plane": 7.1, "along c": 29}, "hole_density_of_states_mass_mₑ": 8.1, "effective_density_of_valence_states_at_300_K_per_cm3": 5.8e+20, "distance_to_the_next_valence_band_of_its_spin_eV": 0.06}, "structure": {"cell": {"a": 6.647, "c": 6.479}, "sites": [["K", "1a", 0, 0, 0], ["Hg", "1d", "1/3", "2/3", 0.5], ["Ru", "1f", "2/3", "1/3", 0.5], ["Cl", "6l", 0.3796, 0.0377, 0.292]], "relaxed_in": "r²SCAN+rVV10", "starting_structure": "a calculated one from the Alexandria database"}, "ground_state": {"method": "r²SCAN+rVV10", "program": "dft", "energy_above_hull_meV_per_atom": 37, "magnetic_order": "antiferromagnetic"}, "notes_on_the_results": {"notes": ["The gap of these bands, 0.43 eV, is well under HSE06's, 1.86, so their edges may be other states than the real ones, or have other shapes.", "The magnetic cell is twice as large as the crystal's primitive cell. That folds the bands, so the next band can be the same one, brought from another wavevector."], "on_the_method": {"known_error": "We have no test on magnets or on bands as narrow as its electrons' and holes', whose masses depend strongly on the functional, and whose real carriers often hop as small polarons."}}, "run_times": {"this_property": ["r²SCAN+rVV10 single point with band energies, 4 runs (18 atoms, 256 k-points, spin-polarised): from 2.2 min (bands at 39 k-points) to 5.1 min (bands at 320 k-points) on 16 vCPUs (Intel Xeon), summing to 15 min.", "BoltzTraP2, band interpolation and Boltzmann transport (18 atoms, 8 bands, 215 irreducible k-points): 3 s on 4 vCPUs (Intel Xeon).", "Together these used 4.0 vCPU-hours."]}}